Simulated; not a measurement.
{"formula": "PtSnTe", "space_group": "P2_13", "property": "infrared spectrum", "method": {"name": "r²SCAN, from the harmonic vibrations at Γ and the Born charges", "program": "dft", "known_error": "In our tests of r²SCAN on 200 measured infrared and Raman lines of 41 crystals, half of the frequencies were within 1.6% and nine in ten within 7%, soft ones worst, but no intensity was compared with a measurement."}, "notes": ["By symmetry, the optical modes are 3A + 3E, seen in Raman spectra alone; and 8T, seen in both Raman and infrared spectra.", "Only a few kinds of bond are examined in naming a mode's motion, so it may also stretch others.", "The lines are at their harmonic, transverse frequencies. Stability away from Γ wasn't calculated. Intensities are areas, averaged over directions and for a mole of the formula as it's written. A relative one has the largest as 100, and is null where symmetry forbids the line. Only the main shares of the kinetic energy are given.", "The values leave out spin–orbit coupling."], "caution": "Some of these results are doubtful; see the notes after them.", "structure": {"cell": {"a": 6.544}, "sites": [["Pt", "4a", 0.2533, 0.2533, 0.2533], ["Sn", "4a", 0.8761, 0.8761, 0.8761], ["Te", "4a", 0.6231, 0.6231, 0.6231]], "relaxed_in": "r²SCAN", "starting_structure": "a calculated one from the Materials Project"}, "values": {"infrared_active_lines": 8, "strongest_line_cm-1": null}, "ground_state": {"method": "r²SCAN", "program": "dft", "energy_above_hull_meV_per_atom": 14, "magnetic_order": "none"}, "notes_on_the_results": {"notes": ["In r²SCAN the gap is only 0.17 eV, under the 0.3 eV that we ask of an infrared spectrum. So the spectrum's numbers are only as calculated, and none but the number of lines counts as a value.", "The second strongest line, at 127 cm⁻¹, is 81% as strong as the strongest, so a small error could make them change places.", "The Born charges, as means over directions and each element's atoms, are −3.75 for Pt, 4.24 for Sn and −0.48 for Te. A line's dipole needn't follow from the mean Born charges, since their principal values run from −5.14 to −3.06 for Pt and from −0.87 to 0.30 for Te. A flat surface's strongest phonon polariton, at which the permittivity is −1, lies at 186 cm⁻¹.", "The remaining notes are on the crystal's structure and ground state.", "The crystal lies 14 meV per atom above another structure of this formula, one built by analogy in space group Pbca.", "Without spin–orbit coupling, a narrow gap in r²SCAN of a compound of Sb, Te, Hg or Tl can be too wide as well as too narrow."]}, "run_times": {"this_property": ["r²SCAN DFPT Γ-point phonons, permittivity and Born charges with their ground state (12 atoms, 128 k-points, 686-point k-mesh for the density and further k-points of its own for the field's response): 6.2 min on 4 vCPUs (Intel Xeon 6975P-C)."]}}